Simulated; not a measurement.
{"material": "amorphous Be₀.₆Sr₀.₄O₁ on monolayer MoTe₂", "family": "amorphous insulators on monolayer channels", "design": {"channel": "MoTe2", "host": "Be", "guest": "Sr", "share": 0.4, "nitrogen": 0}, "what": "one periodic stack of amorphous Be₀.₆Sr₀.₄O₁ and monolayer MoTe₂, with two interfaces", "formula": "Be51Mo12Sr34H8O89Te24", "method": "A stack is periodic, with one perfect trigonal prismatic sheet of 12 formula units between the two faces of a film of the insulator. The film was melted and quenched alone by the learned potential PET-MAD, with every mass set to 25 u, and four hydrogens on each face, which extra anions balance (two H₂O in an oxide). Restraints kept it within 21 Å, the anions apart, and each hydrogen on an anion near its face. That potential, with D3's dispersion, laid the sheet on the film and set the stack's height. Then r²SCAN+rVV10 relaxed its atoms for up to about eight steps at Γ, and r²SCAN at one other k-point lined up the sheet and the film's middle by the potentials at their atoms. The insulator's edges are medians over 6 cells of the glass alone, which PET-MAD quenched and r²SCAN relaxed. They are from PBE0 with 1/ε∞ of exact exchange, in one snapshot of PET-MAD's zero-point and 300 K vibrations. The sheet is cut from the 2H crystal, as r²SCAN+rVV10 relaxes that. Its edges are the free sheet's in HSE06, each moved as spin–orbit coupling moves r²SCAN's. The code is our DFT code, but for the crystal, the spin–orbit shifts and the glass's ε∞, which are VASP's.", "check_against_measurements": {"summary": "This method failed its check, against 20 barriers for holes by photoemission on MoS₂ and WS₂ of one or more layers. A change of insulator was 1.31 eV off (root mean square), where 0.5 was allowed and predicting no change gives 1.28. The values were 1.0 eV off, and the worst, one each of TiO₂ and ZnO, 2.5 eV. Three changes of channel on silica were 0.95 eV off, against 0.57. Six conduction edges by internal photoemission were from 0.4 eV too low to 1.4 eV too high. These figures are from before hydrogen was tethered to the anions in the melt. The channel's gap, which the barrier for electrons subtracts, is unchecked, as are the density, the permittivity and the bonds.", "properties": {}}, "caveats": ["The barriers rest on the dipoles of the film's faces, which the potential and the assumed amount of hydrogen set, and the standard errors leave that out. The potential feels no long-range field, and nothing keeps a film unpolarised. So a stack's barriers are for the film's middle, between faces whose own can differ by 2 eV. An insulator that is grown on a sheet may meet it quite differently, and its screening of the sheet's gap isn't included.", "A stack has a gap if r²SCAN gives it over 0.3 eV at its one k-point. The others are averaged in, and the mean is unsound if they are the majority.", "By our own rule, a cell is partly crystallised if its cations' strongest Bragg peak is over half a perfect crystal's. Glassy ones have 0.15 to 0.4 of it, and some lie between.", "The hybrid's gaps of these glasses can miss those of real films by about 2 eV either way. Silica's is 9.9 eV against a measured 8.9 (Afanas'ev and Stesmans, 2000).", "The quick quench leaves defects in some films, such as molecules of water, or silicon with under four anions."], "this_stack": {"electron_barrier_ev": 3.459, "hole_barrier_ev": 1.367, "r2scan_gap_at_one_k_point_ev": 0.926}, "mean_of_all_stacks": {"electron_barrier_ev": 3.3, "hole_barrier_ev": 1.53, "percent_with_a_gap": 100.0}, "partly_crystallised": false, "strongest_bragg_peak_of_the_cations": 0.082, "closest_pair_across_without_hydrogen": {"atoms": "Te–Be", "angstrom": 3.09}, "hydrogens_on_no_anion": 0, "oxygens_with_two_or_more_hydrogens": 0, "quench_ps": 15.6, "structure_from_learned_potential": {"lattice_angstrom": [[12.271, 0.0, 0.0], [-6.135, 10.627, 0.0], [0.0, 0.0, 26.93]], "sites_fractional": [["Mo", 0.143, 0.6718, 0.0575], ["Te", 0.8117, 0.3396, 0.9898], ["Te", 0.809, 0.3364, 0.1223], ["Mo", 0.3072, 0.0033, 0.0553], ["Te", 0.9766, 0.6713, 0.9909], ["Te", 0.9766, 0.6724, 0.1244], ["Mo", 0.1399, 0.1698, 0.0578], ["Te", 0.8083, 0.8389, 0.9907], ["Te", 0.8096, 0.8397, 0.1245], ["Mo", 0.3102, 0.5053, 0.0582], ["Te", 0.975, 0.1706, 0.9903], ["Te", 0.9747, 0.1708, 0.1247], ["Mo", 0.4739, 0.8373, 0.0559], ["Te", 0.1435, 0.5036, 0.9914], ["Te", 0.1425, 0.5047, 0.124], ["Mo", 0.4754, 0.3382, 0.0568], ["Te", 0.1393, 0.004, 0.9903], ["Te", 0.1428, 0.004, 0.1234], ["Mo", 0.6432, 0.6734, 0.058], ["Te", 0.3049, 0.336, 0.9922], ["Te", 0.3096, 0.337, 0.1243], ["Mo", 0.809, 0.0057, 0.0572], ["Te", 0.4758, 0.6696, 0.9902], ["Te", 0.4766, 0.6739, 0.1239], ["Mo", 0.6411, 0.1726, 0.0547], ["Te", 0.3073, 0.8358, 0.9889], ["Te", 0.3094, 0.8396, 0.1233], ["Mo", 0.8112, 0.5054, 0.0575], ["Te", 0.4738, 0.1724, 0.9882], ["Te", 0.4726, 0.1688, 0.1214], ["Mo", 0.9749, 0.8382, 0.0575], ["Te", 0.6461, 0.5075, 0.992], ["Te", 0.6427, 0.5042, 0.124], ["Mo", 0.9763, 0.337, 0.0572], ["Te", 0.6421, 0.004, 0.9896], ["Te", 0.6396, 0.0065, 0.1216], ["O", 0.9137, 0.8696, 0.5539], ["O", 0.1848, 0.7914, 0.2731], ["O", 0.5313, 0.9295, 0.5317], ["O", 0.353, 0.3347, 0.7197], ["O", 0.3805, 0.5059, 0.4634], ["O", 0.2846, 0.2864, 0.3133], ["O", 0.2524, 0.6253, 0.4772], ["Sr", 0.9652, 0.1113, 0.7319], ["O", 0.9438, 0.4141, 0.5308], ["Sr", 0.5821, 0.0575, 0.2529], ["Sr", 0.3609, 0.4986, 0.7733], ["O", 0.9599, 0.0214, 0.6483], ["Sr", 0.2039, 0.8184, 0.8292], ["Be", 0.414, 0.8104, 0.4302], ["Be", 0.8552, 0.8824, 0.6552], ["O", 0.9679, 0.4688, 0.709], ["O", 0.0672, 0.112, 0.5345], ["O", 0.7229, 0.8517, 0.6357], ["Be", 0.6165, 0.9569, 0.3472], ["Be", 0.4088, 0.6102, 0.5929], ["O", 0.2645, 0.3396, 0.5351], ["O", 0.8778, 0.751, 0.8757], ["O", 0.4577, 0.974, 0.7351], ["O", 0.0792, 0.5189, 0.4045], ["Be", 0.055, 0.4095, 0.7223], ["Be", 0.0213, 0.0377, 0.4182], ["Sr", 0.0144, 0.778, 0.6136], ["O", 0.9967, 0.6977, 0.7479], ["Be", 0.4758, 0.0085, 0.5042], ["O", 0.7067, 0.8652, 0.5117], ["Be", 0.1421, 0.2428, 0.5646], ["O", 0.6186, 0.4243, 0.7055], ["Be", 0.0027, 0.5657, 0.3674], ["Be", 0.7057, 0.412, 0.3677], ["Be", 0.6544, 0.5106, 0.752], ["O", 0.6949, 0.4696, 0.5097], ["O", 0.1793, 0.083, 0.6946], ["O", 0.92, 0.195, 0.497], ["O", 0.9471, 0.6647, 0.2773], ["Be", 0.1276, 0.4957, 0.3516], ["Sr", 0.8313, 0.0328, 0.5797], ["Be", 0.9901, 0.5627, 0.5274], ["Sr", 0.6473, 0.2726, 0.5698], ["O", 0.2169, 0.9219, 0.7441], ["O", 0.4262, 0.9395, 0.441], ["O", 0.0476, 0.3148, 0.6822], ["O", 0.9826, 0.9027, 0.7567], ["Sr", 0.8313, 0.4221, 0.2713], ["O", 0.5792, 0.1522, 0.4948], ["Be", 0.8436, 0.8593, 0.502], ["Be", 0.9985, 0.1164, 0.4842], ["O", 0.447, 0.3387, 0.4786], ["Be", 0.2345, 0.9358, 0.2553], ["Be", 0.3692, 0.0312, 0.7575], ["O", 0.1999, 0.1184, 0.7833], ["O", 0.5942, 0.7501, 0.828], ["O", 0.7539, 0.6491, 0.7614], ["Be", 0.9046, 0.6606, 0.3361], ["O", 0.3738, 0.7606, 0.8426], ["O", 0.6952, 0.95, 0.3887], ["O", 0.1437, 0.6088, 0.8709], ["Be", 0.0532, 0.7864, 0.2544], ["O", 0.737, 0.9192, 0.7597], ["O", 0.6343, 0.2751, 0.2266], ["O", 0.0635, 0.5414, 0.3149], ["O", 0.8166, 0.7232, 0.3478], ["O", 0.535, 0.438, 0.7854], ["Be", 0.6157, 0.7901, 0.7719], ["Be", 0.7256, 0.9202, 0.2763], ["Sr", 0.3034, 0.142, 0.5295], ["Sr", 0.0061, 0.8026, 0.4348], ["Be", 0.6757, 0.6249, 0.3284], ["O", 0.7554, 0.2187, 0.3997], ["O", 0.3319, 0.9629, 0.5183], ["Sr", 0.4714, 0.2815, 0.275], ["Sr", 0.7414, 0.3193, 0.7414], ["O", 0.5886, 0.9618, 0.8159], ["Sr", 0.4333, 0.2359, 0.8329], ["Be", 0.5165, 0.8194, 0.835], ["O", 0.7642, 0.1389, 0.7488], ["O", 0.2938, 0.6054, 0.6174], ["Sr", 0.147, 0.3915, 0.467], ["O", 0.9258, 0.9672, 0.4616], ["O", 0.3932, 0.0197, 0.8163], ["Sr", 0.3475, 0.7425, 0.6897], ["Be", 0.9383, 0.2607, 0.2772], ["O", 0.144, 0.4532, 0.766], ["Be", 0.1509, 0.1817, 0.8186], ["O", 0.0508, 0.7144, 0.3603], ["Be", 0.5491, 0.9787, 0.5876], ["Be", 0.3335, 0.4158, 0.8753], ["O", 0.9524, 0.3345, 0.2292], ["Sr", 0.8741, 0.9134, 0.8272], ["O", 0.1047, 0.9208, 0.2389], ["Be", 0.9531, 0.2948, 0.5383], ["Be", 0.4867, 0.9843, 0.7926], ["Be", 0.3731, 0.402, 0.4985], ["Sr", 0.8925, 0.1329, 0.3686], ["O", 0.6708, 0.3227, 0.8256], ["O", 0.5582, 0.6066, 0.3542], ["Be", 0.8976, 0.7562, 0.7367], ["O", 0.5112, 0.7185, 0.7329], ["O", 0.8692, 0.77, 0.6752], ["Sr", 0.408, 0.4084, 0.3906], ["Sr", 0.0696, 0.4935, 0.6215], ["O", 0.4945, 0.7666, 0.4567], ["Be", 0.0742, 0.2671, 0.6356], ["O", 0.2247, 0.9651, 0.429], ["O", 0.591, 0.8728, 0.2993], ["Sr", 0.4162, 0.6677, 0.3225], ["Be", 0.7043, 0.2004, 0.3442], ["Be", 0.0809, 0.6754, 0.3034], ["Be", 0.3912, 0.6331, 0.4838], ["Be", 0.5903, 0.4069, 0.4702], ["Be", 0.483, 0.342, 0.734], ["Be", 0.2133, 0.6309, 0.4243], ["O", 0.6437, 0.298, 0.3324], ["Sr", 0.6645, 0.5964, 0.8479], ["O", 0.4424, 0.9049, 0.6252], ["O", 0.3522, 0.0461, 0.2751], ["O", 0.0778, 0.1776, 0.4316], ["O", 0.8507, 0.5137, 0.3623], ["O", 0.03, 0.2868, 0.5821], ["O", 0.0478, 0.2497, 0.3006], ["Sr", 0.6697, 0.689, 0.5632], ["O", 0.9361, 0.6079, 0.4849], ["Be", 0.5541, 0.8158, 0.5132], ["Sr", 0.294, 0.9037, 0.3541], ["O", 0.458, 0.6807, 0.5401], ["O", 0.068, 0.6475, 0.5684], ["Sr", 0.6377, 0.6599, 0.6841], ["O", 0.7935, 0.7138, 0.4813], ["Be", 0.1209, 0.7962, 0.7227], ["O", 0.1428, 0.9993, 0.5988], ["Be", 0.8812, 0.8711, 0.3386], ["O", 0.8086, 0.2142, 0.3027], ["Sr", 0.8367, 0.3946, 0.4515], ["O", 0.4482, 0.212, 0.5979], ["O", 0.416, 0.1775, 0.7383], ["O", 0.2273, 0.4568, 0.3478], ["Sr", 0.5265, 0.1642, 0.4105], ["Sr", 0.3517, 0.0424, 0.6542], ["Sr", 0.3874, 0.3537, 0.632], ["Sr", 0.0935, 0.0772, 0.2884], ["O", 0.6742, 0.094, 0.6032], ["O", 0.6301, 0.403, 0.415], ["O", 0.7316, 0.9841, 0.2259], ["O", 0.4653, 0.4303, 0.8898], ["Be", 0.8061, 0.598, 0.4925], ["Be", 0.3071, 0.9435, 0.4629], ["Be", 0.0176, 0.6077, 0.7147], ["O", 0.0114, 0.1445, 0.8223], ["O", 0.3012, 0.5192, 0.8714], ["O", 0.6599, 0.5343, 0.2844], ["O", 0.571, 0.0542, 0.3422], ["Sr", 0.6349, 0.9745, 0.6838], ["Sr", 0.672, 0.7592, 0.421], ["O", 0.3162, 0.7286, 0.3881], ["O", 0.8451, 0.9352, 0.2996], ["Be", 0.1889, 0.3328, 0.3183], ["Sr", 0.703, 0.0511, 0.4658], ["Be", 0.1129, 0.0788, 0.6436], ["Sr", 0.0774, 0.3643, 0.8445], ["O", 0.1312, 0.7136, 0.6803], ["O", 0.9994, 0.9656, 0.3694], ["Be", 0.128, 0.9946, 0.7464], ["Be", 0.2869, 0.6335, 0.8651], ["Be", 0.0388, 0.9908, 0.5633], ["O", 0.2528, 0.3019, 0.844], ["Be", 0.2825, 0.1874, 0.7321], ["Be", 0.7051, 0.02, 0.7803], ["O", 0.497, 0.5685, 0.6149], ["O", 0.166, 0.2221, 0.6215], ["Sr", 0.2984, 0.7592, 0.5553], ["H", 0.0352, 0.3788, 0.2152], ["H", 0.7283, 0.5789, 0.2614], ["H", 0.8115, 0.0247, 0.2095], ["H", 0.6385, 0.2848, 0.1912], ["H", 0.6947, 0.2781, 0.8484], ["H", 0.4876, 0.4515, 0.924], ["H", 0.9089, 0.7492, 0.9081], ["H", 0.1105, 0.5959, 0.904]]}, "structure_after_r2scan": {"lattice_angstrom": [[12.271, 0.0, 0.0], [-6.135, 10.627, 0.0], [0.0, 0.0, 26.93]], "sites_fractional": [["Mo", 0.146, 0.727, 0.0571], ["Te", 0.8147, 0.3929, 0.9879], ["Te", 0.8135, 0.3934, 0.1214], ["Mo", 0.3107, 0.0575, 0.0542], ["Te", 0.9835, 0.7261, 0.9882], ["Te", 0.9786, 0.7264, 0.1232], ["Mo", 0.1434, 0.2237, 0.055], ["Te", 0.8122, 0.8919, 0.9871], ["Te", 0.8143, 0.8922, 0.1218], ["Mo", 0.3149, 0.5609, 0.057], ["Te", 0.978, 0.2248, 0.988], ["Te", 0.9777, 0.2213, 0.1224], ["Mo", 0.4771, 0.8907, 0.0549], ["Te", 0.1464, 0.5587, 0.9917], ["Te", 0.1451, 0.5577, 0.1233], ["Mo", 0.4773, 0.3919, 0.0546], ["Te", 0.1442, 0.058, 0.9872], ["Te", 0.1445, 0.0575, 0.1215], ["Mo", 0.6464, 0.7288, 0.0553], ["Te", 0.3084, 0.393, 0.9903], ["Te", 0.3113, 0.3902, 0.1225], ["Mo", 0.8125, 0.0577, 0.0547], ["Te", 0.4784, 0.7247, 0.988], ["Te", 0.4814, 0.7284, 0.1232], ["Mo", 0.6446, 0.228, 0.0541], ["Te", 0.3102, 0.8896, 0.9881], ["Te", 0.3136, 0.8947, 0.1227], ["Mo", 0.817, 0.5607, 0.0549], ["Te", 0.4771, 0.2259, 0.9872], ["Te", 0.4745, 0.2247, 0.1203], ["Mo", 0.9784, 0.8904, 0.0544], ["Te", 0.6497, 0.5624, 0.9901], ["Te", 0.6468, 0.5594, 0.1211], ["Mo", 0.9778, 0.3887, 0.0562], ["Te", 0.6443, 0.0584, 0.988], ["Te", 0.6449, 0.0607, 0.12], ["O", 0.908, 0.8555, 0.5552], ["O", 0.1848, 0.7807, 0.2718], ["O", 0.5345, 0.9198, 0.5322], ["O", 0.3466, 0.3155, 0.7154], ["O", 0.3757, 0.4941, 0.463], ["O", 0.284, 0.2743, 0.3116], ["O", 0.2538, 0.6202, 0.4769], ["Sr", 0.9745, 0.1089, 0.7407], ["O", 0.9651, 0.4023, 0.5257], ["Sr", 0.5785, 0.047, 0.2548], ["Sr", 0.3436, 0.4714, 0.7684], ["O", 0.9605, 0.0362, 0.6487], ["Sr", 0.2255, 0.8245, 0.8366], ["Be", 0.4122, 0.797, 0.4301], ["Be", 0.8555, 0.8917, 0.6561], ["O", 0.984, 0.4627, 0.7078], ["O", 0.0694, 0.0953, 0.533], ["O", 0.7216, 0.8599, 0.6381], ["Be", 0.6199, 0.9439, 0.3461], ["Be", 0.4174, 0.6057, 0.5938], ["O", 0.2588, 0.329, 0.5353], ["O", 0.8519, 0.7342, 0.8885], ["O", 0.4577, 0.966, 0.7392], ["O", 0.0796, 0.509, 0.4034], ["Be", 0.0392, 0.3723, 0.7205], ["Be", 0.0242, 0.0243, 0.4159], ["Sr", 0.0092, 0.7588, 0.618], ["O", 0.9854, 0.6824, 0.7404], ["Be", 0.4763, 0.997, 0.5044], ["O", 0.7076, 0.852, 0.5091], ["Be", 0.1366, 0.2264, 0.5653], ["O", 0.6177, 0.4017, 0.7068], ["Be", 0.0013, 0.5545, 0.3665], ["Be", 0.7054, 0.4, 0.3686], ["Be", 0.6446, 0.4969, 0.7492], ["O", 0.6955, 0.4581, 0.511], ["O", 0.171, 0.0611, 0.6967], ["O", 0.9163, 0.1733, 0.4934], ["O", 0.9476, 0.6563, 0.2757], ["Be", 0.1283, 0.4864, 0.3502], ["Sr", 0.8204, 0.0191, 0.575], ["Be", 0.9978, 0.5478, 0.5287], ["Sr", 0.6395, 0.262, 0.5699], ["O", 0.2132, 0.9096, 0.7532], ["O", 0.4274, 0.9277, 0.4407], ["O", 0.0209, 0.2775, 0.6794], ["O", 0.9773, 0.8881, 0.7624], ["Sr", 0.8263, 0.4116, 0.2718], ["O", 0.5776, 0.1414, 0.4943], ["Be", 0.8454, 0.8462, 0.501], ["Be", 0.0007, 0.1, 0.4826], ["O", 0.4459, 0.3292, 0.48], ["Be", 0.236, 0.9247, 0.2535], ["Be", 0.3689, 0.0226, 0.7609], ["O", 0.1917, 0.1113, 0.7843], ["O", 0.6035, 0.7532, 0.8333], ["O", 0.7469, 0.6351, 0.7592], ["Be", 0.9042, 0.6518, 0.335], ["O", 0.38, 0.7574, 0.8524], ["O", 0.7035, 0.9376, 0.3858], ["O", 0.1414, 0.5951, 0.8644], ["Be", 0.0546, 0.7767, 0.252], ["O", 0.7293, 0.9147, 0.7601], ["O", 0.6313, 0.2607, 0.2254], ["O", 0.0614, 0.53, 0.3136], ["O", 0.8159, 0.7134, 0.3464], ["O", 0.5219, 0.4264, 0.7819], ["Be", 0.6085, 0.7853, 0.7762], ["Be", 0.7243, 0.9089, 0.2729], ["Sr", 0.298, 0.1279, 0.5296], ["Sr", 0.0069, 0.7882, 0.4351], ["Be", 0.676, 0.6127, 0.3273], ["O", 0.7582, 0.2086, 0.3993], ["O", 0.3319, 0.9506, 0.518], ["Sr", 0.4718, 0.27, 0.2759], ["Sr", 0.7649, 0.3381, 0.75], ["O", 0.591, 0.9589, 0.8213], ["Sr", 0.4331, 0.2335, 0.8332], ["Be", 0.5228, 0.8182, 0.842], ["O", 0.7663, 0.1445, 0.7581], ["O", 0.3032, 0.5986, 0.6198], ["Sr", 0.1418, 0.3802, 0.467], ["O", 0.9319, 0.9505, 0.46], ["O", 0.4032, 0.0225, 0.8203], ["Sr", 0.3604, 0.7467, 0.6905], ["Be", 0.9377, 0.2531, 0.2761], ["O", 0.1115, 0.3793, 0.7672], ["Be", 0.1436, 0.1597, 0.8264], ["O", 0.0497, 0.7036, 0.3589], ["Be", 0.551, 0.9734, 0.5877], ["Be", 0.3321, 0.4037, 0.8758], ["O", 0.9529, 0.3319, 0.2286], ["Sr", 0.8578, 0.8933, 0.8309], ["O", 0.1089, 0.9109, 0.2343], ["Be", 0.9517, 0.272, 0.5358], ["Be", 0.4946, 0.9849, 0.7958], ["Be", 0.3687, 0.3911, 0.4989], ["Sr", 0.8982, 0.1271, 0.3684], ["O", 0.6841, 0.367, 0.8335], ["O", 0.5571, 0.5903, 0.3536], ["Be", 0.8939, 0.7482, 0.7359], ["O", 0.5, 0.7009, 0.7404], ["O", 0.8699, 0.7797, 0.6759], ["Sr", 0.4025, 0.3935, 0.3911], ["Sr", 0.0801, 0.4617, 0.6201], ["O", 0.4961, 0.756, 0.4558], ["Be", 0.0374, 0.2009, 0.6373], ["O", 0.2265, 0.954, 0.4279], ["O", 0.5913, 0.8604, 0.2977], ["Sr", 0.4184, 0.6545, 0.3217], ["Be", 0.7048, 0.1883, 0.3444], ["Be", 0.0789, 0.6643, 0.3018], ["Be", 0.3907, 0.6232, 0.4836], ["Be", 0.5895, 0.3955, 0.4712], ["Be", 0.4768, 0.3233, 0.732], ["Be", 0.2125, 0.621, 0.4238], ["O", 0.6431, 0.2857, 0.3327], ["Sr", 0.6581, 0.5782, 0.8448], ["O", 0.4462, 0.904, 0.626], ["O", 0.354, 0.0345, 0.274], ["O", 0.0803, 0.1644, 0.4299], ["O", 0.8493, 0.5037, 0.3619], ["O", 0.013, 0.2499, 0.5812], ["O", 0.048, 0.2407, 0.2984], ["Sr", 0.6743, 0.6786, 0.5627], ["O", 0.9394, 0.5945, 0.4876], ["Be", 0.5551, 0.804, 0.5125], ["Sr", 0.2927, 0.8903, 0.3532], ["O", 0.4599, 0.67, 0.5398], ["O", 0.0665, 0.6254, 0.5733], ["Sr", 0.6387, 0.6713, 0.6868], ["O", 0.7965, 0.7005, 0.4808], ["Be", 0.1221, 0.7874, 0.7268], ["O", 0.1342, 0.9795, 0.6013], ["Be", 0.8797, 0.8612, 0.3354], ["O", 0.8077, 0.2032, 0.3018], ["Sr", 0.8345, 0.3806, 0.4531], ["O", 0.4401, 0.1979, 0.5982], ["O", 0.4085, 0.1631, 0.7408], ["O", 0.2275, 0.4466, 0.3458], ["Sr", 0.5231, 0.1528, 0.4106], ["Sr", 0.3473, 0.0313, 0.6557], ["Sr", 0.3843, 0.3475, 0.6289], ["Sr", 0.0925, 0.0661, 0.2848], ["O", 0.6752, 0.0932, 0.6017], ["O", 0.6294, 0.3896, 0.416], ["O", 0.7249, 0.9752, 0.2227], ["O", 0.464, 0.4209, 0.8908], ["Be", 0.81, 0.5862, 0.4943], ["Be", 0.3084, 0.9318, 0.4624], ["Be", 0.0285, 0.6016, 0.7113], ["O", 0.004, 0.1181, 0.8338], ["O", 0.2981, 0.5048, 0.8668], ["O", 0.6637, 0.5241, 0.2827], ["O", 0.5728, 0.0409, 0.3434], ["Sr", 0.6506, 0.9988, 0.6851], ["Sr", 0.6735, 0.7455, 0.4205], ["O", 0.316, 0.7164, 0.3871], ["O", 0.8456, 0.9222, 0.2938], ["Be", 0.1891, 0.3224, 0.3163], ["Sr", 0.6972, 0.0352, 0.4621], ["Be", 0.1148, 0.067, 0.6445], ["Sr", 0.0703, 0.3381, 0.8498], ["O", 0.149, 0.7167, 0.6843], ["O", 0.9992, 0.9562, 0.3657], ["Be", 0.1219, 0.9799, 0.7513], ["Be", 0.2866, 0.6214, 0.8641], ["Be", 0.0357, 0.9745, 0.5635], ["O", 0.2458, 0.2773, 0.8533], ["Be", 0.2753, 0.1714, 0.7321], ["Be", 0.7058, 0.0178, 0.7846], ["O", 0.5067, 0.5658, 0.6167], ["O", 0.1663, 0.2065, 0.6212], ["Sr", 0.2981, 0.7494, 0.5581], ["H", 0.0399, 0.3872, 0.2205], ["H", 0.7317, 0.5743, 0.2601], ["H", 0.8079, 0.0271, 0.2094], ["H", 0.6434, 0.268, 0.1901], ["H", 0.7216, 0.345, 0.8603], ["H", 0.4971, 0.4618, 0.922], ["H", 0.9092, 0.7023, 0.8886], ["H", 0.1035, 0.5804, 0.8967]]}, "definitions": "The barrier for holes is the channel's valence edge less the insulator's, and that for electrons is the insulator's conduction edge less the channel's. By our own rule, the glass's valence edge passes over one filled level for every 20 anions, which in oxides usually puts it 0.2 to 0.7 eV under the highest, and with nitrogen can put it further. Its conduction edge passes over up to as many empty levels that are spread over fewer than ten atoms.", "run_times": ["r²SCAN and HSE06 on the channel in our DFT code, 2 runs (3 to 12 atoms): 17 to 235 s each on 16 vCPUs (AMD EPYC, Intel Xeon).", "melt, quench and vibrations of the glass with PET-MAD, 6 runs (126 atoms): 2,627 to 2,854 s each on 4 vCPUs (AMD EPYC).", "r²SCAN relaxation of the glass in our DFT code, 6 runs (126 atoms): 88 to 241 s each on 16 vCPUs (AMD EPYC).", "levels of the glass in our DFT code, once with HSE06 and twice with dielectric-dependent PBE0, 6 runs (126 atoms): 231 to 379 s each on 16 vCPUs (AMD EPYC).", "melt and quench of the film with PET-MAD, 16 runs (182 atoms): 2,975 to 3,681 s each on 4 vCPUs (AMD EPYC).", "relaxation of the sheet on the film with PET-MAD and D3, 16 runs (218 atoms): 754 to 1,053 s each on 4 vCPUs (AMD EPYC).", "r²SCAN+rVV10 relaxation of the stack in our DFT code, 16 runs (218 atoms): 121 to 629 s each on 16 vCPUs (AMD EPYC, Intel Xeon)."]}